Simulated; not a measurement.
{"formula": "Ca2LaAu2", "space_group": "P4/mbm", "property": "Bader charges", "method": {"name": "r²SCAN, with Bader's analysis of the density", "program": "our DFT code", "known_error": "In our tests on over 100 crystals, our DFT code's and VASP's mean charges of an element differed by 0.01 e in the median, and by about 0.3 e at most, in perchlorates, where our DFT code's match a calculation with all the electrons."}, "notes": ["A Bader charge is not an oxidation state: in a salt it's usually smaller, and in an alloy it also counts how the atoms share the space.", "Our own script averages the atoms' charges, and gives any maximum of the density on a bond between two like atoms of a non-metal or metalloid to those atoms.", "Electrons between the atoms, as in an electride, count as an atom's unless the density has a maximum there.", "The values leave out spin–orbit coupling."], "values": {"mean_charges_e": {"Ca": 1.35, "La": 0.74, "Au": -1.72}, "mean_basin_volumes_Å3": {"Ca": 15.5, "La": 33.6, "Au": 37.6}}, "structure": {"cell": {"a": 7.916, "c": 4.464}, "sites": [["Ca", "4g", 0.1612, 0.6612, 0], ["La", "2b", 0, 0, 0.5], ["Au", "4h", 0.3691, 0.8691, 0.5]], "relaxed_in": "r²SCAN", "starting_structure": "a calculated one from the Alexandria database"}, "ground_state": {"method": "r²SCAN", "program": "our DFT code", "energy_above_hull_meV_per_atom": 50, "magnetic_order": "none"}, "run_times": {"this_property": ["Our DFT code, r²SCAN single point with Bader charges (10 atoms, 350 k-points): 30 s on 4 vCPUs (AMD EPYC)."]}}